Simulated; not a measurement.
{"formula": "CeSiO4", "space_group": "I4_1/amd", "property": "electric field gradients and quadrupole couplings", "method": {"name": "r²SCAN", "program": "dft", "known_error": "In our tests on 74 crystals, 83 quadrupole couplings of various elements lay typically 10% from the measured ones, and within 25% four times in five, though small ones can be far off."}, "notes": ["The gradients are for atoms at rest. Vzz is the tensor's principal value of largest size. A coupling is the size of eQVzz/h, for the isotope's tabulated quadrupole moment Q (Stone, IAEA, INDC(NDS)-0833, 2021).", "Spin–orbit coupling is left out, which can move the gradients at and beside Ce. In our tests it moved some heavy elements' by next to nothing, and Bi's in Bi₂Se₃ by over half.", "The remaining notes are on the crystal's structure and ground state.", "The gap in r²SCAN is typically 20 to 30% too narrow, by our tests."], "structure": {"origin_choice": 2, "cell": {"a": 6.996, "c": 6.234}, "sites": [["Ce", "4a", 0, 0.75, 0.125], ["Si", "4b", 0, 0.25, 0.375], ["O", "16h", 0, 0.0712, 0.2066]], "relaxed_in": "r²SCAN", "starting_structure": "a measured one from the Crystallography Open Database"}, "values": {"sites": {"Ce": {"Vzz_1e21_V_per_m2": -1.36, "asymmetry": 0.0}, "Si": {"Vzz_1e21_V_per_m2": -1.96, "asymmetry": 0.0}, "O": {"Vzz_1e21_V_per_m2": 4.1, "asymmetry": 0.54, "Vzz_axis": "towards a neighbouring Si", "isotope": "17O", "quadrupole_coupling_size_MHz": 2.54, "highest_NQR_line_MHz": 0.725}}}, "ground_state": {"method": "r²SCAN", "program": "dft", "energy_above_hull_meV_per_atom": 22, "magnetic_order": "none"}, "notes_on_the_results": {"notes": ["By Löwdin's projections, O's p orbital along the axis of Vzz holds 1.60 electrons, and the two across it 1.70 each on average. These counts move charge from anions to cations, so they compare only between sites with like neighbours, and to about 0.03 electron. In our tests an imbalance of under 0.2 electron followed the gradient poorly."]}, "run_times": {"this_property": ["r²SCAN single point with electric field gradients (12 atoms, 256 k-points): 15 s on 4 vCPUs (AMD EPYC).", "r²SCAN single point (12 atoms, 256 k-points): 15 s on 4 vCPUs (AMD EPYC).", "Together these used 2.0 vCPU-minutes."]}}